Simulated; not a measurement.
{"formula": "Mg6Pd2Zn", "space_group": "P-3m1", "property": "optical response and colour of a metal", "method": {"name": "r²SCAN", "program": "dft", "known_error": "In our tests on 21 metals, its reflectance near 633 nm missed the measured one by 4 percentage points in the median, but by 19 to 28 in copper, TiN and AuAl₂, and in an earlier test by 38 in VN."}, "notes": ["The spectrum is that of independent particles, without local fields or spin–orbit coupling. The free electrons' damping isn't calculated, but taken as 0.1 eV. The transitions between bands are smeared by 0.1 eV, and their lifetimes, which would smooth peaks and dips, are left out.", "A reflectance is a flat surface's at normal incidence, and the colour is that of its mirror reflection in daylight. They and ε are means over polarisations. The film is free-standing and has that mean ε, and the sunlight is AM1.5G. The sphere is far smaller than the wavelength, and a value for a range is a mean over photon energy. The dip is the lowest clear local minimum from 390 to 750 nm, and its place is only rough.", "The lowest plasmon is taken as the first energy at which ε₁ rises through zero with an ε₂ under 2, or under 5 if that zero is sharp. The strongest peak of energy loss can lie far higher. Over 8 eV ε₁ often grazes zero, so the plasmon can be many eV wide, and another zero could have counted. Its energy hasn't been tested against measurement."], "values": {"unscreened_plasma_energy_of_free_electrons_eV": 6.38, "least_unscreened_plasma_energy_over_polarisations_eV": 5.33, "polarisation_of_plasmon_and_onset": "across c", "lowest_plasmon_eV": 12.18, "interband_onset_eV": null, "reflectance_percent": {"450 nm": 72, "550 nm": 74, "633 nm": 73, "650 nm": 72}, "permittivity_at_633_nm": {"ε1": -17, "ε2": 20}, "dip_in_reflectance": {"wavelength_nm": 720, "reflectance_percent": 70}, "interband_ε2": {"0.5 eV": 66, "0.75 eV": 43, "1 eV": 46, "1.25 eV": 21, "1.5 eV": 20, "2 eV": 18, "3 eV": 6.3, "5 eV": 2.9}, "plasmonic_quality_−ε1/ε2_at_633_nm": 0.87, "colour_CIELAB": {"L*": 89, "a*": -2, "b*": 2, "C*": 2}, "sunlight_absorbed_by_an_opaque_piece_percent": 24, "daylight_through_a_10_nm_film_percent": 24, "width_of_hyperbolic_range_eV": 0.0, "absorption_of_a_small_sphere_in_water_um2_per_um3": {"400 to 700 nm": 17, "700 to 1350 nm": 3.6}, "mean_interband_ε2_from_800_to_2500_nm": 37}, "structure": {"cell": {"a": 4.616, "c": 8.667}, "sites": [["Mg", "2c", 0, 0, 0.3049], ["Mg", "2d", "1/3", "2/3", 0.095], ["Mg", "2d", "1/3", "2/3", 0.4386], ["Pd", "2d", "1/3", "2/3", 0.7565], ["Zn", "1a", 0, 0, 0]], "relaxed_in": "r²SCAN", "starting_structure": "a calculated one from the Alexandria database"}, "ground_state": {"method": "r²SCAN", "program": "dft", "energy_above_hull_meV_per_atom": 52, "magnetic_order": "none"}, "notes_on_the_results": {"notes": ["The free electrons' plasma energy is 6.38 eV (6.8 across c and 5.3 along c). The plasmon is given for light polarised across c, where the crystal conducts best. With the transitions between bands, the lowest plasmon lies at 12.18 eV, where that polarisation's ε₁ rises through zero and ε₂, with the free electrons' part, is 0.61.", "For light polarised across c, the ε₂ of the transitions between bands is already over 1 at 0.3 eV, the lowest energy that is looked at, so no onset is given. A clear window, in which it stays under 1 just above the plasmon, is looked for only where the plasmon lies under 5 eV.", "At 633 nm, depending on the polarisation, it reflects 71% across c and 76% along c, a contrast of 5 points.", "The absorption of a small sphere of it in water has no strong, clear peak between 0.5 and 5 eV, but rises to 178 μm² per μm³ by 5 eV. The sphere's plasmon needs ε₁ near −3.5 and a small ε₂."]}, "run_times": {"this_property": ["r²SCAN single point with independent-particle optics (9 atoms, 450 k-points, 114 bands, k·p interpolation between the k-points): 74 s on 4 vCPUs (AMD EPYC)."]}}